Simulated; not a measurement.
{"formula": "CaMgTi2O6", "space_group": "C2/c", "property": "electric field gradients and quadrupole couplings", "method": {"name": "r²SCAN", "program": "dft", "known_error": "In our tests on 74 crystals, 83 quadrupole couplings of various elements lay typically 10% from the measured ones, and within 25% four times in five, though small ones can be far off."}, "notes": ["The gradients are for atoms at rest. Vzz is the tensor's principal value of largest size. A coupling is the size of eQVzz/h, for the isotope's tabulated quadrupole moment Q (Stone, IAEA, INDC(NDS)-0833, 2021). A site's number counts its element's sites in the structure's order.", "The remaining notes are on the crystal's structure and ground state.", "In a wide-gap oxide of Ti, V, Nb, Ta, Mo or W, the gap in r²SCAN is typically 0 to 15% below the measured edge of absorption, by our tests."], "caution": "Some of these results are doubtful; see the notes after them.", "values": {"sites": {"Ca": {"Vzz_1e21_V_per_m2": 2.71, "asymmetry": 0.85, "isotope": "43Ca", "quadrupole_coupling_size_MHz": 2.68, "highest_NQR_line_MHz": 0.529}, "Mg": {"Vzz_1e21_V_per_m2": -0.62, "asymmetry": 0.16, "isotope": "25Mg", "quadrupole_coupling_size_MHz": 2.99, "highest_NQR_line_MHz": 0.893}, "Ti": {"Vzz_1e21_V_per_m2": 5.05, "asymmetry": 0.98, "isotope": "49Ti", "quadrupole_coupling_size_MHz": 30.2, "highest_NQR_line_MHz": 5.8}, "O1": {"Vzz_1e21_V_per_m2": -1.55, "asymmetry": 0.17, "isotope": "17O", "quadrupole_coupling_size_MHz": 0.958, "highest_NQR_line_MHz": 0.286}, "O2": {"Vzz_1e21_V_per_m2": -1.18, "asymmetry": 0.37, "isotope": "17O", "quadrupole_coupling_size_MHz": 0.732, "highest_NQR_line_MHz": 0.214}, "O3": {"Vzz_1e21_V_per_m2": -1.44, "asymmetry": 0.6, "isotope": "17O", "quadrupole_coupling_size_MHz": 0.89, "highest_NQR_line_MHz": 0.252}}}, "structure": {"cell": {"a": 10.336, "b": 8.922, "c": 5.662, "beta": 106.51}, "sites": [["Ca", "4e", 0, 0.1945, 0.25], ["Mg", "4e", 0, 0.5807, 0.25], ["Ti", "8f", 0.2135, 0.0995, 0.7732], ["O", "8f", 0.1047, 0.4009, 0.1301], ["O", "8f", 0.1356, 0.0235, 0.0054], ["O", "8f", 0.1399, 0.2727, 0.668]], "relaxed_in": "r²SCAN", "starting_structure": "a calculated one from the Open Quantum Materials Database"}, "ground_state": {"method": "r²SCAN", "program": "dft", "energy_above_hull_meV_per_atom": 71, "magnetic_order": "none"}, "notes_on_the_results": {"notes": ["Where the asymmetry is near 1, Vzz's sign and axis say little.", "The remaining notes are on the crystal's structure and ground state.", "Started from a learned potential's guess instead, DFT relaxes the crystal into another form, with space group C2/c and 12.27 Å³ per atom, which is 8 meV per atom lower, and which the energy above the hull doesn't count."]}, "run_times": {"this_property": ["r²SCAN single point with electric field gradients (20 atoms, 168 k-points): 6 s on 16 vCPUs (Intel Xeon)."]}}